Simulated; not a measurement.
{"material": "amorphous SiO₂/largely crystalline HfO₂ with an oxide layer of 50% Cs and 50% Sc", "family": "dipole layers between amorphous silica and largely crystalline hafnia", "design": {"dopant": "Cs", "codopant": "Sc", "share": 50}, "added_cations_1e14_per_cm2": {"Cs": 3.63, "Sc": 3.63}, "method": "Learned potentials made this structure. NEP89 quenched the two films, and PET-MAD relaxed them, and then, with every mass set to 25 u, melted the middle of the stack at 5000 K, held it at 3200 K for 4.5 ps, cooled it to 1400 K in 9 ps and then to 100 K, and relaxed it. r²SCAN at 500 eV (PAW, Γ point, dipole correction) then relaxed it for up to 12 steps, towards 0.12 eV/Å. Atoms tagged 0 stayed where the potentials put them, and those tagged 2 moved as one body. The undoped stacks' and crystalline oxides' values were calculated beforehand in the DFT code, with the same PAW files. A threshold shift is the vacuum step of a blank, which is the same stack with a layer of HfO₂, less this stack's.", "check_against_measurements": "This method missed its check: for six elements, differences between mean shifts were 0.32 V off, where 0.25 was allowed and predicting no change gives 0.44. That supports a large change's direction, and not its size. The other quantities are unchecked. No measured shift was compared for Cs. Measured with Sc alone, in other stacks: −0.05 V for a whole film of its oxide, with fixed charge taken out (Adachi et al., ECS Transactions 11(4), 157, 2007).", "limits": "There is no silicon channel, gate metal or fixed charge, and the layer was put at the interface by hand. The potentials have no explicit long-range electrostatics. PET-MAD's energies favour large dipoles more than r²SCAN's do, so it probably exaggerates differences between layers. The slab's free faces can set its gap. The melt's height is fixed by an assumed volume for each oxide, which the added thickness mostly repeats.", "note": "This is one small glass. Its step scatters from glass to glass by 0.6 to 1.2 V, depending on the layer, so only the mean of many is a prediction. A state's shares are as the DFT code divides it among the atoms, and another division would give other shares.", "zero_of_the_shifts": "The blank only adds HfO₂ to HfO₂, which should shift nothing, yet its vacuum step lies 0.26 ± 0.05 V from that of the stack with no layer, for an unknown cause. So the zero of these shifts is unsure by about that much, and those from the blank were mostly more negative than the measured ones.", "threshold_shift_of_all_cells_V": {"mean": -1.004, "standard_error": 0.094, "cells": 127, "mean_from_the_stack_with_no_layer": -0.738}, "r2SCAN": {"vacuum_step_hafnia_less_silica_eV": -1.109, "slab_gap_eV": 4.016, "highest_filled_state_shares": {"O": 0.93, "Si": 0.05, "Hf": 0.0, "Sc": 0.0, "Cs": 0.02}, "lowest_empty_state_shares": {"O": 0.39, "Si": 0.0, "Hf": 0.6, "Sc": 0.0, "Cs": 0.0}, "threshold_shift_V": -0.45, "largest_force_left_eV_per_angstrom": 0.095, "dopants": {"Cs": {"effective_coordination_number": 5.03, "oxygen_bond_angstrom": 3.034, "share_of_its_oxygens_on_Si": 0.78, "share_of_its_oxygens_on_Hf": 0.33}, "Sc": {"effective_coordination_number": 4.48, "oxygen_bond_angstrom": 2.046, "share_of_its_oxygens_on_Si": 0.44, "share_of_its_oxygens_on_Hf": 0.61}}, "Si_O_Si_bridges": 42, "oxygens_on_one_Si": 11, "O_O_bonds": 0}, "structure_from_the_learned_potentials": {"cell_angstrom": [10.5, 10.5, 30.0], "elements": "O O Si O O O O Si Si O O Si O O O Si O O Si Si Si O O Si O O O Si O O Si Si O O O O O Si Si O O O Si Si O O Si O O Si O O O O O O O O O Si O Si Si O O O O Si Si O O Si O Hf O Hf O Hf Hf O O Hf Hf O O O O Hf O O O O O O O Hf O Hf O Hf O Hf O O Hf O O Hf O O O Hf O Hf O O O O O Hf O O O Hf O O O O Hf Hf O Hf Hf Hf O O O Hf O O O O O Hf O Sc Sc Cs O O Cs Cs O O Sc O Cs O Sc O", "tags": "0111010001010011100100100000110011000100101011101110101000011010111101111122111211212222112221121111121221112222222211111211121212211212222112221111111111111111", "positions_angstrom": [[2.293, 9.936, 7.35], [6.782, 0.068, 10.751], [3.598, 6.703, 11.381], [2.748, 5.206, 11.127], [10.026, 10.475, 7.555], [0.323, 8.66, 11.893], [7.614, 9.796, 6.246], [3.198, 8.731, 6.756], [0.568, 2.601, 8.823], [4.698, 1.283, 12.404], [9.346, 1.275, 5.458], [4.044, 10.452, 11.66], [1.461, 1.271, 8.831], [9.196, 4.045, 5.59], [4.276, 0.288, 10.066], [6.437, 6.447, 9.938], [7.461, 8.966, 12.807], [6.15, 9.936, 8.402], [1.002, 10.329, 8.25], [7.433, 4.44, 12.032], [3.392, 6.002, 7.632], [3.493, 7.612, 7.908], [7.383, 5.274, 13.357], [0.441, 7.893, 5.955], [5.853, 1.203, 6.44], [0.282, 7.858, 7.597], [1.754, 5.787, 7.698], [6.083, 5.442, 6.897], [6.938, 7.933, 10.368], [2.596, 10.281, 12.265], [0.398, 6.431, 8.407], [9.341, 2.633, 6.379], [7.351, 5.319, 10.623], [3.904, 2.998, 10.565], [2.081, 8.043, 5.684], [0.166, 2.857, 7.281], [4.703, 9.292, 6.274], [3.019, 4.114, 9.852], [6.062, 10.117, 6.786], [10.09, 9.16, 5.374], [3.821, 3.699, 13.085], [6.029, 2.026, 8.901], [2.751, 4.92, 12.957], [9.2, 10.286, 6.15], [0.954, 9.409, 9.563], [1.531, 3.761, 9.405], [10.379, 10.02, 15.832], [9.614, 5.577, 7.812], [0.72, 2.086, 12.084], [4.695, 2.843, 11.988], [9.809, 2.423, 9.838], [6.267, 6.156, 8.34], [3.584, 6.391, 12.981], [4.55, 5.86, 6.431], [10.142, 9.797, 14.209], [10.116, 6.56, 5.444], [7.469, 5.895, 6.124], [5.995, 3.833, 6.901], [8.076, 2.392, 7.359], [5.801, 0.529, 9.534], [4.991, 9.109, 11.934], [9.087, 5.544, 6.235], [9.738, 2.296, 11.483], [3.85, 4.76, 8.602], [9.081, 0.926, 12.147], [2.658, 7.838, 10.804], [4.943, 6.42, 10.607], [1.065, 8.192, 10.592], [6.465, 2.39, 7.383], [8.827, 3.56, 11.955], [0.447, 6.784, 9.962], [6.599, 9.094, 11.468], [6.348, 4.687, 20.944], [8.185, 0.654, 20.527], [4.68, 0.607, 22.616], [8.172, 1.869, 24.195], [6.827, 0.685, 14.931], [1.219, 6.277, 20.491], [2.956, 3.785, 18.928], [6.418, 3.02, 24.624], [6.442, 7.198, 20.636], [6.341, 8.653, 19.017], [9.918, 4.455, 23.093], [9.966, 4.79, 21.005], [4.679, 5.857, 22.611], [9.924, 0.579, 24.569], [1.168, 0.613, 22.612], [4.674, 7.117, 24.192], [9.159, 0.586, 16.071], [1.537, 2.416, 19.598], [9.927, 8.27, 24.622], [8.175, 8.585, 22.809], [4.676, 8.584, 22.804], [6.461, 9.89, 20.89], [6.658, 2.206, 17.684], [4.672, 1.869, 24.195], [10.184, 2.723, 17.553], [4.692, 6.145, 20.461], [4.638, 7.535, 18.86], [6.267, 3.462, 19.203], [4.665, 10.071, 18.983], [1.169, 1.87, 24.194], [6.443, 9.26, 17.097], [1.168, 3.337, 22.803], [1.171, 7.12, 24.189], [4.345, 2.461, 19.638], [1.29, 7.742, 18.968], [7.322, 0.517, 16.852], [6.428, 0.579, 24.567], [4.671, 3.331, 22.8], [2.921, 5.827, 24.554], [9.924, 9.707, 23.096], [8.167, 5.863, 22.612], [2.92, 4.45, 23.09], [8.169, 3.336, 22.805], [1.163, 5.86, 22.609], [2.685, 2.877, 17.222], [2.956, 4.778, 20.891], [9.908, 9.902, 20.911], [9.949, 8.664, 18.881], [8.146, 7.546, 18.803], [2.922, 8.267, 24.62], [1.159, 4.949, 18.93], [4.814, 0.76, 20.509], [4.764, 4.844, 18.785], [6.422, 5.828, 24.568], [10.122, 8.762, 16.82], [6.422, 8.269, 24.626], [0.987, 0.764, 20.548], [6.427, 9.703, 23.098], [8.18, 0.612, 22.614], [10.076, 3.63, 19.268], [8.174, 6.122, 20.416], [6.42, 4.454, 23.095], [8.254, 10.228, 18.765], [9.919, 3.021, 24.622], [2.922, 0.578, 24.563], [8.173, 7.117, 24.196], [2.92, 3.019, 24.62], [2.996, 7.348, 20.83], [9.688, 1.978, 20.418], [1.174, 8.587, 22.798], [9.918, 5.829, 24.564], [2.925, 9.703, 23.095], [2.877, 10.297, 20.903], [8.206, 0.048, 13.72], [0.66, 0.061, 12.54], [4.012, 1.214, 15.264], [6.194, 3.356, 11.893], [9.901, 7.246, 20.518], [5.813, 7.154, 14.985], [9.76, 6.887, 13.784], [0.976, 10.347, 18.798], [1.292, 0.289, 15.974], [1.239, 1.572, 17.507], [6.64, 1.932, 20.498], [9.606, 3.484, 14.902], [1.397, 4.892, 13.671], [3.021, 8.726, 19.364], [8.172, 4.493, 19.052]]}, "structure_after_r2SCAN": {"cell_angstrom": [10.5, 10.5, 30.0], "elements": "O O Si O O O O Si Si O O Si O O O Si O O Si Si Si O O Si O O O Si O O Si Si O O O O O Si Si O O O Si Si O O Si O O Si O O O O O O O O O Si O Si Si O O O O Si Si O O Si O Hf O Hf O Hf Hf O O Hf Hf O O O O Hf O O O O O O O Hf O Hf O Hf O Hf O O Hf O O Hf O O O Hf O Hf O O O O O Hf O O O Hf O O O O Hf Hf O Hf Hf Hf O O O Hf O O O O O Hf O Sc Sc Cs O O Cs Cs O O Sc O Cs O Sc O", "tags": "0111010001010011100100100000110011000100101011101110101000011010111101111122111211212222112221121111121221112222222211111211121212211212222112221111111111111111", "positions_angstrom": [[2.293, 9.936, 7.35], [6.849, 0.104, 10.732], [3.607, 6.731, 11.348], [2.764, 5.228, 11.126], [10.026, 10.475, 7.555], [0.358, 8.684, 11.91], [7.614, 9.796, 6.246], [3.198, 8.731, 6.756], [0.568, 2.601, 8.823], [4.774, 1.356, 12.427], [9.346, 1.275, 5.458], [4.122, 10.512, 11.711], [1.461, 1.271, 8.831], [9.196, 4.045, 5.59], [4.32, 0.308, 10.108], [6.454, 6.495, 9.935], [7.561, 9.11, 12.85], [6.15, 9.936, 8.402], [1.002, 10.329, 8.25], [7.513, 4.538, 12.013], [3.392, 6.002, 7.632], [3.493, 7.612, 7.908], [7.493, 5.429, 13.304], [0.441, 7.893, 5.955], [5.853, 1.203, 6.44], [0.282, 7.858, 7.597], [1.754, 5.787, 7.698], [6.083, 5.442, 6.897], [6.971, 7.965, 10.424], [2.671, 10.329, 12.306], [0.398, 6.431, 8.407], [9.341, 2.633, 6.379], [7.369, 5.351, 10.579], [3.982, 3.053, 10.588], [2.081, 8.043, 5.684], [0.166, 2.857, 7.281], [4.703, 9.292, 6.274], [3.039, 4.114, 9.865], [6.062, 10.117, 6.786], [10.09, 9.16, 5.374], [3.902, 3.779, 13.091], [6.029, 2.026, 8.901], [2.814, 4.978, 12.963], [9.2, 10.286, 6.15], [0.936, 9.422, 9.569], [1.558, 3.74, 9.414], [10.505, 10.338, 15.807], [9.614, 5.577, 7.812], [0.781, 2.145, 12.0], [4.784, 2.915, 12.005], [9.797, 2.442, 9.813], [6.267, 6.156, 8.34], [3.625, 6.454, 12.95], [4.55, 5.86, 6.431], [10.305, 9.972, 14.21], [10.116, 6.56, 5.444], [7.469, 5.895, 6.124], [5.995, 3.833, 6.901], [8.076, 2.392, 7.359], [5.831, 0.533, 9.541], [5.082, 9.184, 11.996], [9.087, 5.544, 6.235], [9.775, 2.37, 11.462], [3.85, 4.76, 8.602], [9.118, 1.03, 12.16], [2.664, 7.862, 10.776], [4.948, 6.469, 10.568], [1.063, 8.199, 10.592], [6.465, 2.39, 7.383], [8.91, 3.667, 11.916], [0.444, 6.793, 9.961], [6.685, 9.164, 11.514], [6.471, 5.154, 20.904], [8.309, 1.124, 20.495], [4.807, 1.105, 22.588], [8.299, 2.366, 24.166], [6.893, 1.006, 14.892], [1.346, 6.728, 20.46], [3.078, 4.244, 18.882], [6.545, 3.518, 24.595], [6.566, 7.666, 20.623], [6.467, 9.102, 19.017], [10.045, 4.952, 23.064], [10.095, 5.256, 20.965], [4.806, 6.354, 22.582], [10.052, 1.076, 24.541], [1.295, 1.11, 22.583], [4.801, 7.614, 24.164], [9.207, 0.836, 15.923], [1.655, 2.882, 19.561], [10.054, 8.767, 24.593], [8.302, 9.082, 22.78], [4.804, 9.081, 22.775], [6.595, 10.365, 20.865], [6.768, 2.636, 17.636], [4.8, 2.367, 24.166], [10.25, 3.101, 17.546], [4.819, 6.595, 20.433], [4.766, 7.989, 18.851], [6.389, 3.916, 19.149], [4.804, 10.541, 18.961], [1.296, 2.367, 24.165], [6.549, 9.668, 17.078], [1.296, 3.834, 22.774], [1.298, 7.618, 24.16], [4.464, 2.928, 19.614], [1.423, 8.211, 18.974], [7.411, 0.916, 16.813], [6.555, 1.076, 24.538], [4.799, 3.828, 22.772], [3.048, 6.325, 24.526], [10.052, 10.204, 23.067], [8.294, 6.36, 22.583], [3.047, 4.948, 23.061], [8.296, 3.833, 22.776], [1.29, 6.358, 22.58], [2.802, 3.319, 17.19], [3.075, 5.243, 20.851], [10.028, 10.375, 20.885], [10.074, 9.119, 18.904], [8.269, 7.996, 18.797], [3.049, 8.764, 24.592], [1.275, 5.404, 18.882], [4.944, 1.235, 20.479], [4.887, 5.299, 18.74], [6.55, 6.325, 24.54], [10.27, 9.126, 16.848], [6.549, 8.766, 24.597], [1.107, 1.238, 20.517], [6.554, 10.2, 23.069], [8.307, 1.109, 22.585], [10.197, 4.082, 19.23], [8.293, 6.574, 20.388], [6.548, 4.951, 23.066], [8.381, 10.689, 18.726], [10.046, 3.518, 24.593], [3.049, 1.075, 24.534], [8.3, 7.614, 24.168], [3.048, 3.516, 24.592], [3.129, 7.809, 20.821], [9.812, 2.445, 20.396], [1.301, 9.084, 22.77], [10.045, 6.326, 24.536], [3.052, 10.2, 23.067], [3.001, 10.773, 20.867], [8.292, 0.221, 13.791], [0.726, 0.12, 12.481], [4.098, 1.454, 15.318], [6.284, 3.429, 11.942], [10.025, 7.712, 20.51], [5.883, 7.333, 14.968], [9.889, 7.065, 13.992], [1.06, 10.821, 18.774], [1.353, 0.696, 15.962], [1.352, 2.011, 17.48], [6.772, 2.398, 20.438], [9.641, 3.636, 14.827], [1.481, 4.945, 13.713], [3.159, 9.178, 19.364], [8.292, 4.942, 19.025]]}, "run_times": ["melt and quench of 2 cells with the learned potential PET-MAD, 64 runs (160 atoms): 2,066 to 4,854 s each on 4 vCPUs (AMD EPYC, Intel Xeon).", "r²SCAN relaxation, 127 runs (160 atoms): 124 to 1,353 s each on 16 vCPUs (AMD EPYC, Intel Xeon).", "HSE06 single point, 4 runs (160 atoms): 469 to 1,361 s each on 16 vCPUs (AMD EPYC, Intel Xeon)."]}